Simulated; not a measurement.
{"formula": "TiV2C2", "space_group": "R-3m", "property": "electric field gradients and quadrupole couplings", "method": {"name": "r²SCAN", "program": "dft", "known_error": "In our tests on 74 crystals, 83 quadrupole couplings of various elements lay typically 10% from the measured ones, and within 25% four times in five, though small ones can be far off."}, "notes": ["The gradients are for atoms at rest. Vzz is the tensor's principal value of largest size. A coupling is the size of eQVzz/h, for the isotope's tabulated quadrupole moment Q (Stone, IAEA, INDC(NDS)-0833, 2021)."], "caution": "Some of these results are doubtful; see the notes after them.", "structure": {"cell": {"a": 2.957, "c": 20.929}, "sites": [["Ti", "3a", 0, 0, 0], ["V", "6c", 0, 0, 0.2199], ["C", "6c", 0, 0, 0.3965]], "relaxed_in": "r²SCAN", "starting_structure": "a calculated one from the Alexandria database"}, "values": {"sites": {"Ti": {"Vzz_1e21_V_per_m2": 0.09, "asymmetry": 0.0, "isotope": "49Ti", "quadrupole_coupling_size_MHz": 0.548, "highest_NQR_line_MHz": 0.117}, "V": {"Vzz_1e21_V_per_m2": -1.38, "asymmetry": 0.0, "Vzz_axis": "along c", "isotope": "51V", "quadrupole_coupling_size_MHz": 1.73, "highest_NQR_line_MHz": 0.371}, "C": {"Vzz_1e21_V_per_m2": 0.16, "asymmetry": 0.0}}}, "ground_state": {"method": "r²SCAN", "program": "dft", "energy_above_hull_meV_per_atom": 8, "magnetic_order": "none"}, "notes_on_the_results": {"notes": ["By Löwdin's projections, V's d orbitals hold 3.81 electrons, and dxy + dx²−y² − (dxz + dyz)/2 − dz² is −0.08, with z along the axis of Vzz. These counts move charge from anions to cations, so they compare only between sites with like neighbours, and to about 0.03 electron. A positive imbalance makes Vzz more positive, but uneven p orbitals, which aren't counted, often outweigh it.", "At Ti and C, a coarser mesh of k-points may change the gradient by up to a quarter, or by 0.04 × 10²¹ V/m² where it is small."]}, "run_times": {"this_property": ["r²SCAN single point with electric field gradients (5 atoms, 7,744 k-points): 11 s on 16 vCPUs (AMD EPYC).", "r²SCAN single point with electric field gradients (5 atoms, 3,969 k-points): 8 s on 4 vCPUs (AMD EPYC).", "r²SCAN single point (5 atoms, 2,000 k-points): 10 s on 4 vCPUs (AMD EPYC).", "Together these used 4.1 vCPU-minutes."]}}